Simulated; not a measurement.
{"fragment": "OC(O)CC(O)O", "formula": "C3O4", "face": "Pt(111)", "about": "Part of a network of reactions for the thermal atomic layer deposition of Pt on itself. The slab was cut from the crystal at rev-vdW-DF2's lattice (a = 3.954 Å), and is 6.8 Å thick, with its lowest 50% of atoms held. In rev-vdW-DF2's tests of this slab with Cl, CO and an adatom, a finer k-mesh than the energies' moved an energy of adsorption by up to 0.02 eV (1.5%), a wider cell (where the site was the same) by 0.03 eV (1.7%), and more held layers by 0.04 eV (2.7%), where the percentages are of those energies' mean size.", "method": "Plane-wave PAW DFT. rev-vdW-DF2 made the structures and vibrations, from starts that learned potentials proposed, and r²SCAN+rVV10, optB88-vdW and RPBE are single points on those structures. optB88-vdW is close kin to rev-vdW-DF2, so their agreement shows little, and RPBE has no dispersion, so it binds large fragments too weakly. A star marks what is adsorbed. Each fragment is alone in its cell on a clean face, where a film that grows is crowded and rough. Energies are electronic, with no zero-point energy unless they say so. The slab is Pt76, with its lowest 38 atoms held, in a cell of 1.29 nm² by 22.5 Å, with a dipole correction. Its k-mesh is 2×2 shifted for structures and 3×3 shifted for energies, which are extrapolated from a Gaussian smearing of 0.2 eV. Each energy had a search for lower electronic states. rev-vdW-DF2's also tested for a magnet, and the other methods have spin only where it found one. Free molecules and solids were relaxed in rev-vdW-DF2 too, in cells and meshes of their own, and each method has one cutoff for them and the slab. Atoms count as bonded within 1.22 times the sum of their covalent radii plus 0.1 Å, and hollows of different stacking aren't told apart. Wavenumbers are with the slab held still, so by the reduced mass the stretch of a bond to one of its atoms is too low, by up to about half where that atom is much the lighter.", "search": "The learned potential PET-MAD relaxed 112 starts, which were made by docking it at random sites. It then tried 96 changes to the lowest. Another learned potential relaxed 144 more starts. DFT relaxed 5 of the proposed structures.", "known_errors": ["Against 9 binding energies of H, O and small molecules on Ru, Rh and Ir, derived from measurements, the mean absolute error was 0.33 eV (29% of the mean size) in rev-vdW-DF2, 0.49 (43%) in r²SCAN+rVV10, 0.33 (29%) in optB88-vdW and 0.29 (25%) in RPBE. In rev-vdW-DF2, all of them were too strong. RPBE's error is mostly that of NH₃ and two alkanes, which it binds too weakly or not at all. In rev-vdW-DF2, 7 differences between them of over 0.2 eV (0.61 on average) were 25% off, and 100% had the right sign. So rev-vdW-DF2 missed our pass mark (0.2 eV and 25%, with differences under 50% off and 85% right in sign). Trends between faces are barely tested. No measured case had a halogen, a precursor or a large ligand, or was on Mo or a compound.", "No measured case had B, Si, P, a bare cluster or a C–C scission, and the error in an energy of formation grows with each atom.", "A random 75 early fragments were searched again, about three times as hard and from another seed. In rev-vdW-DF2 that found a state over 0.1 eV lower (3% of a mean formation energy) in 6 of them, by at most 0.8 eV. The larger ones among them had had about 50 to 65 starts on PET-MAD, where later ones have 112."], "first_starts_that_became_something_else_on_PET-MAD": {"cyclo[C(C(O)2)C(O)O]*": 4, "OC(O)C(O)CO*": 3}, "formation_energy_eV": {"reaction": "4 H2O(g) + 3 CH4(g) → OC(O)CC(O)O* + 10 H2(g)", "rev-vdW-DF2": 6.63, "r²SCAN+rVV10": 7.12, "optB88-vdW": 6.45, "RPBE": 8.41, "range": "1.96 eV, 27% of their mean size (0.67 eV without RPBE)", "signs": "agree"}, "in_rev-vdW-DF2": {"bonded": "O to 1 Pt (×2); C to 2 Pt", "bonds_to_the_slab_Å": {"O3–Pt(s)": [2.02], "C4–Pt(s)": [2.08, 2.08], "O7–Pt(s)": [2.02]}, "own_bonds_Å": {"O1–C2": 1.21, "C2–O3": 1.33, "C2–C4": 1.53, "C4–C5": 1.52, "C5–O6": 1.21, "C5–O7": 1.33}, "bader_charge_e": -0.9, "bader_charges_e": {"O1": -1.01, "C2": 1.59, "O3": -0.95, "C4": -0.16, "C5": 1.59, "O6": -1.01, "O7": -0.95}, "work_function_eV": {"clean": 5.95, "with_it": 7.05}, "d_band_centre_of_the_bonded_atoms_when_clean_eV": -2.18, "largest_move_of_a_slab_atom_Å": 0.18, "wavenumbers_cm-1": "64 71 118 133 136 275 292 329 335 445 454 645 680 711 724 883 937 1137 1141 1631 1657", "poses_and_their_eV_above_it_on_the_structures_mesh": [["O to 1 Pt (×2); C to 2 Pt", 0.0], ["O to 1 Pt (×2); C to 1 Pt", 0.75]], "structure_Å": "O1 0.00 0.00 3.67; C2 -0.39 0.27 2.56; O3 -0.12 1.46 2.02; C4 -1.16 -0.75 1.72; C5 -1.92 -1.77 2.55; O6 -2.34 -1.49 3.66; O7 -2.17 -2.96 2.02; Pt(s) -0.17 1.56 0.01; Pt(s) 0.10 -1.33 0.17; Pt(s) -2.40 -0.15 0.17; Pt(s) -2.13 -3.07 0.01"}, "run_times": ["a search for a fragment's poses with the learned potential PET-MAD (83 atoms): 1,145 s on 16 vCPUs (Intel Xeon).", "relaxations with a learned potential, and not DFT (83 atoms): 26 s on one shared H100.", "rev-vdW-DF2 relaxation of a slab, 6 runs (76 to 83 atoms): 85 to 227 s each on 16 vCPUs (AMD EPYC, Intel Xeon).", "rev-vdW-DF2 single point on a slab, with a search for lower electronic states, 3 runs (76 to 83 atoms): 46 to 568 s each on 16 vCPUs (AMD EPYC, Intel Xeon).", "r²SCAN+rVV10 single point on a slab, with a search for lower electronic states, 2 runs (76 to 83 atoms): 207 to 208 s each on 16 vCPUs (AMD EPYC).", "optB88-vdW single point on a slab, with a search for lower electronic states, 2 runs (76 to 83 atoms): 71 to 233 s each on 16 vCPUs (AMD EPYC, Intel Xeon).", "RPBE single point on a slab, with a search for lower electronic states, 2 runs (76 to 83 atoms): 78 to 199 s each on 16 vCPUs (AMD EPYC, Intel Xeon).", "rev-vdW-DF2 force constants of an adsorbate by finite differences in the DFT code, 2 runs (83 atoms): 380 to 1,051 s each on 16 vCPUs (AMD EPYC, Intel Xeon)."]}